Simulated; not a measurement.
{"formula": "BaCaCu2", "space_group": "Amm2", "property": "plasma frequency and Fermi velocity", "method": {"name": "r²SCAN", "program": "The DFT code and BoltzTraP2 26.3.1", "known_error": "In our tests on 28 metals, its plasma frequencies missed the measured ones by 13% in the median and were mostly too high, most of all in the magnets Fe and FeSn, at 1.7 and 2.6 times the measured."}, "notes": ["BoltzTraP2 interpolated the bands from 791 irreducible k-points. The sums over the Fermi surface are at 300 K, without spin–orbit coupling. The plasma frequency is Drude's, unscreened. All electrons are taken to have one mean free path λ, which isn't calculated. Correlations that make electrons heavier are left out."], "values": {"plasma_frequency_eV": 3.49, "rms_fermi_velocity_1e5_m_per_s": 4.39, "resistivity_times_mean_free_path_1e-16_ohm_m2": 19.6, "lowest_plasma_frequency_eV": 2.67, "highest_plasma_frequency_eV": 4.14, "resistivity_times_mean_free_path_along_best_axis_1e-16_ohm_m2": 15.5, "resistivity_times_mean_free_path_along_worst_axis_1e-16_ohm_m2": 29.0}, "structure": {"cell": {"a": 4.326, "b": 4.34, "c": 12.164}, "sites": [["Ba", "2a", 0, 0, 0], ["Ca", "2b", 0.5, 0, 0.2724], ["Cu", "2a", 0, 0, 0.7074], ["Cu", "2b", 0.5, 0, 0.6106]], "relaxed_in": "r²SCAN", "starting_structure": "a calculated one from the Alexandria database"}, "ground_state": {"method": "r²SCAN", "program": "dft", "energy_above_hull_meV_per_atom": 65, "magnetic_order": "none"}, "notes_on_the_results": {"notes": ["The plasma frequency is 4.14 eV along a, 3.49 along b and 2.67 along c, with a root mean square of 3.49. On their own k-mesh, these sums have 0.69 states per eV and atom at the Fermi level.", "The resistivity times λ is 15.5 × 10⁻¹⁶ Ω m² along a, 18.4 along b and 29.0 along c, with a harmonic mean of 19.6."]}, "run_times": {"this_property": ["r²SCAN single point with band energies, 4 runs (4 atoms, 400 k-points): from 9 s (bands at 132 k-points) to 21 s (bands at 320 k-points) on 4 vCPUs (AMD EPYC), summing to 69 s.", "r²SCAN single point with band energies (4 atoms, 400 k-points, bands at 791 k-points): 11 s on 16 vCPUs (AMD EPYC).", "BoltzTraP2, band interpolation and Boltzmann transport, 3 runs (4 atoms, 3 bands): from 4 s (132 irreducible k-points) to 6 s (791 irreducible k-points) on 4 vCPUs (AMD EPYC), summing to 15 s.", "Together these used 8.5 vCPU-minutes."]}}